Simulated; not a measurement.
{"formula": "TiCrRh6", "space_group": "P4/mmm", "property": "magnetocrystalline anisotropy and orbital moments", "method": {"name": "r²SCAN with spin–orbit coupling, in the projected form, by second variation, summed by tetrahedra", "program": "dft", "known_error": "On 20 ferromagnetic metals in our tests, given their measured structures and orders, it had the measured easy direction for 16 and the anisotropy constant within a factor of two for 10, but another order can reverse its sign. r²SCAN has no unique form for spins that can tilt. On 60 random magnets with small cells, in the DFT code but with smearing, older PAW data and coarser k-meshes, the spin–orbit part in its multicollinear form, which we trust less, differed from the projected form's by a median of 21%, and had the other sign for 6. In the projected form, second variation came within 10% of self-consistent runs for 56 of the 58 of those that had both."}, "notes": ["In the calculated order, spins are opposed in all of the Cr–Cr pairs at 3.81 Å and in none at 5.38 Å. The real crystal's pattern can be another.", "The anisotropy is for 0 K, and includes the dipolar energy. We haven't tested the orbital moments against measurements.", "The remaining notes are on the crystal's structure and ground state.", "r²SCAN puts the magnetic metals Cr, Fe and Co too low in energy beside many of their compounds, so one that has been made can seem unstable, most of all where that element is among its competing phases.", "r²SCAN can give a metal moments that are too large, or that the real one lacks, and can choose the wrong order."], "structure": {"cell": {"a": 5.376, "c": 3.807}, "sites": [["Ti", "1a", 0, 0, 0], ["Cr", "1c", 0.5, 0.5, 0], ["Rh", "2f", 0, 0.5, 0], ["Rh", "4k", 0.2527, 0.2527, 0.5]], "relaxed_in": "r²SCAN", "starting_structure": "a calculated one from the Alexandria database"}, "values": {"anisotropy_constant_MJ_per_m3": 0.061, "anisotropy_energy_meV_per_magnetic_atom": 0.042, "easy_axis": "c", "direction_is_clear_of_the_k_point_error": false, "orbital_moments_μB": {"spins along c": {"Ti": -0.005, "Cr": 0.004}, "spins along a": {"Ti": -0.006, "Cr": 0.006}}}, "ground_state": {"method": "r²SCAN", "program": "dft", "energy_above_hull_meV_per_atom": 17, "magnetic_order": "antiferromagnetic"}, "notes_on_the_results": {"notes": ["Spin–orbit coupling is added to the collinear state by second variation. In r²SCAN the spin moments within atomic spheres are Ti ±0.21, Cr ±2.71 μB.", "The easy axis comes out as c. Spins at right angles to it, along a, cost 0.042 meV per magnetic atom more, so K = 0.061 MJ/m³, to within about 0.042 from the k-points and how they are summed. K is too near its error, so which direction is easier isn't settled.", "In meV per magnetic atom, the energy along a less that along c is made of +0.121 from spin–orbit coupling in second variation with smearing, −0.058 from removing the smearing and −0.021 from the dipolar fields between the atoms (without a sample's shape). Half the change in each element's spin–orbit energy is Ti −0.004, Cr −0.051, Rh +0.190. That splits what two elements cause together equally between them, and would add up to the first part if second order were exact.", "Orbital moments are means over a site's atoms, projected on orthogonalised (Löwdin) atomic orbitals, in second variation, and positive where parallel to the atom's spin.", "The dipolar part is summed over the spin density of the run without spin–orbit coupling. It leaves out each atom's field on itself, taking an atom to be all the points that lie nearest to it.", "In its projected form, r²SCAN sees the spin density only along the direction that is being tested, so a tilt of the spins away from that direction has no exchange field.", "The finest k-mesh has 1,960 points. The directions' energies are summed on it by tetrahedra, which have no smearing but converge more slowly with the k-mesh. The density, the spin and orbital moments and the elements' shares have a Gaussian smearing of 0.1 eV. The PAW data and the cutoff, of 528 eV, are the defaults of the DFT code."]}, "run_times": {"this_property": ["r²SCAN single point (16 atoms, 245 k-points, spin-polarised): 35 s on 8 vCPUs (Intel Xeon).", "NumPy and SciPy, dipolar sum over the spin density: 8 s on 8 vCPUs (Intel Xeon).", "r²SCAN single point with force-theorem magnetic anisotropy, continued from the converged state (16 atoms, 245 k-points, 1,960-point k-mesh for the non-self-consistent bands, spin-polarised): 8.3 min on 8 vCPUs (Intel Xeon).", "Together these used 72 vCPU-minutes."]}}